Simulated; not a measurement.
{"material": "amorphous SiO₂/largely crystalline HfO₂ with an oxide layer of 50% Ca and 50% Sm", "family": "dipole layers between amorphous silica and largely crystalline hafnia", "design": {"dopant": "Sm", "codopant": "Ca", "share": 50}, "added_cations_1e14_per_cm2": {"Ca": 3.63, "Sm": 3.63}, "method": "Learned potentials made this structure. NEP89 quenched the two films, and PET-MAD relaxed them, and then, with every mass set to 25 u, melted the middle of the stack at 5000 K, held it at 3200 K for 4.5 ps, cooled it to 1400 K in 9 ps and then to 100 K, and relaxed it. r²SCAN in our DFT code at 500 eV (PAW, Γ point, dipole correction) then relaxed it for up to 12 steps, towards 0.12 eV/Å. Atoms tagged 0 stayed where the potentials put them, and those tagged 2 moved as one body. The undoped stacks' and crystalline oxides' values were calculated beforehand in our DFT code, with the same PAW files. A threshold shift is the vacuum step of a blank, which is the same stack with a layer of HfO₂, less this stack's. The learned potential is poor for open 4f shells, so it melted Y in place of Sm, and only the DFT relaxation tells the two apart. There Sm is trivalent, with its 4f electrons held in the core, so their levels are left out of the gap.", "check_against_measurements": "This method missed its check: for six elements, differences between mean shifts were 0.32 V off, where 0.25 was allowed and predicting no change gives 0.44. That supports a large change's direction, and not its size. The other quantities are unchecked. No measured shift was compared for Ca. No measured shift was compared for Sm.", "limits": "There is no silicon channel, gate metal or fixed charge, and the layer was put at the interface by hand. The potentials have no explicit long-range electrostatics. PET-MAD's energies favour large dipoles more than r²SCAN's do, so it probably exaggerates differences between layers. The slab's free faces can set its gap. The melt's height is fixed by an assumed volume for each oxide, which the added thickness mostly repeats.", "note": "This is one small glass. Its step scatters from glass to glass by 0.6 to 1.2 V, depending on the layer, so only the mean of many is a prediction. A state's shares are as our DFT code divides it among the atoms, and another division would give other shares.", "caution": "Some of these results are doubtful; see the notes after them.", "zero_of_the_shifts": "The blank only adds HfO₂ to HfO₂, which should shift nothing, yet its vacuum step lies 0.26 ± 0.05 V from that of the stack with no layer, for an unknown cause. So the zero of these shifts is unsure by about that much, and those from the blank were mostly more negative than the measured ones.", "threshold_shift_of_all_cells_V": {"mean": -0.645, "standard_error": 0.078, "cells": 128, "mean_from_the_stack_with_no_layer": -0.38}, "r2SCAN": {"vacuum_step_hafnia_less_silica_eV": -1.518, "slab_gap_eV": 4.152, "highest_filled_state_shares": {"O": 0.94, "Si": 0.02, "Hf": 0.02, "Ca": 0.01, "Sm": 0.01}, "lowest_empty_state_shares": {"O": 0.4, "Si": 0.0, "Hf": 0.6, "Ca": 0.0, "Sm": 0.0}, "threshold_shift_V": -0.426, "largest_force_left_eV_per_angstrom": 0.097, "dopants": {"Ca": {"effective_coordination_number": 5.19, "oxygen_bond_angstrom": 2.359, "share_of_its_oxygens_on_Si": 0.57, "share_of_its_oxygens_on_Hf": 0.52}, "Sm": {"effective_coordination_number": 5.09, "oxygen_bond_angstrom": 2.299, "share_of_its_oxygens_on_Si": 0.47, "share_of_its_oxygens_on_Hf": 0.53}}, "Si_O_Si_bridges": 41, "oxygens_on_one_Si": 14, "O_O_bonds": 0}, "structure_from_the_learned_potentials": {"cell_angstrom": [10.5, 10.5, 29.0], "elements": "O O O O O Si Si O Si Si Si Si O O O O O O Si O O O Si O Si Si O Si Si O O O O O O Si O O O O Si O O O O Si Si Si O O O Si Si Si O O O O O O O Si O O O Si O O Si Si O O Hf Hf O Hf Hf O Hf O O O O O Hf O O O O Hf O O Hf Hf Hf Hf Hf O Hf O O Hf Hf O O O O O O O O Hf O O Hf O Hf O O O O O Hf O O Hf O O O O O Hf O O O O Hf O Hf O O O Hf O Ca Ca O O O O O Sm Sm O O Sm Ca O Sm O Ca O", "tags": "111000101010110100111100010011000101110011101011010100111101110001110000212121122211121111122121111122212111222222222221211111122122211121121222111111111111111111", "positions_angstrom": [[7.232, 0.642, 9.63], [1.122, 7.92, 9.607], [0.265, 9.592, 13.064], [3.056, 2.138, 5.305], [9.836, 2.84, 7.597], [6.588, 8.017, 8.554], [8.566, 7.219, 13.937], [6.633, 6.939, 7.35], [2.681, 8.254, 9.32], [5.746, 5.693, 6.862], [7.086, 1.13, 13.333], [9.728, 3.36, 6.043], [9.335, 9.939, 10.624], [3.38, 9.764, 13.029], [7.892, 8.933, 8.4], [2.402, 0.735, 11.102], [4.562, 0.267, 6.472], [6.863, 2.815, 7.537], [7.863, 6.774, 11.002], [10.248, 4.366, 12.888], [5.815, 0.516, 13.95], [6.688, 7.455, 10.071], [1.737, 2.535, 6.138], [1.404, 1.349, 7.214], [3.181, 6.99, 6.718], [0.344, 6.514, 9.875], [0.522, 5.616, 8.547], [4.098, 9.515, 7.339], [9.727, 10.441, 12.175], [0.394, 6.419, 18.204], [2.936, 9.624, 8.49], [5.341, 8.984, 8.228], [10.031, 4.957, 6.168], [10.429, 1.432, 12.025], [1.696, 6.51, 6.316], [1.219, 1.825, 11.113], [3.301, 8.631, 10.788], [3.109, 3.241, 14.965], [3.284, 7.019, 8.352], [5.412, 4.876, 8.223], [3.556, 10.147, 11.505], [0.614, 1.892, 9.627], [7.608, 2.42, 14.212], [1.871, 3.975, 6.907], [1.778, 3.285, 11.59], [6.883, 3.196, 5.943], [2.913, 4.851, 14.981], [1.19, 4.633, 12.281], [3.531, 8.483, 6.216], [2.09, 5.28, 13.522], [0.426, 2.668, 5.182], [7.475, 7.557, 16.597], [5.512, 3.273, 8.338], [0.095, 1.511, 8.17], [9.302, 6.797, 10.196], [10.159, 7.399, 14.31], [4.024, 5.989, 15.183], [1.811, 5.023, 16.222], [6.562, 4.777, 5.813], [4.963, 0.291, 10.971], [8.122, 7.613, 12.405], [8.498, 10.198, 9.225], [9.449, 0.382, 8.072], [4.343, 6.039, 6.137], [8.344, 2.953, 5.335], [6.115, 1.348, 10.557], [5.523, 2.667, 9.822], [7.439, 5.268, 11.264], [0.892, 5.282, 7.008], [4.426, 1.811, 6.096], [4.299, 2.592, 7.519], [5.72, 2.302, 5.248], [7.367, 1.714, 23.387], [0.348, 2.589, 19.791], [2.114, 0.571, 23.807], [0.371, 7.898, 19.656], [3.866, 1.721, 23.387], [8.946, 6.723, 19.777], [9.178, 10.494, 18.351], [2.111, 5.824, 23.815], [0.363, 2.974, 21.808], [9.114, 8.264, 23.756], [7.676, 3.743, 17.97], [7.658, 8.692, 17.848], [3.897, 2.658, 19.669], [5.618, 0.57, 23.81], [5.655, 9.329, 19.959], [5.974, 7.02, 16.702], [3.845, 1.146, 18.03], [7.274, 2.613, 19.675], [9.135, 4.056, 20.189], [0.361, 5.5, 22.0], [3.862, 6.974, 23.385], [2.087, 0.044, 18.391], [9.114, 9.632, 22.278], [4.043, 7.803, 16.331], [7.313, 7.911, 19.776], [5.636, 3.991, 20.085], [9.252, 5.183, 18.478], [8.438, 6.292, 16.982], [9.112, 5.822, 23.818], [0.363, 1.717, 23.388], [5.615, 9.635, 22.282], [5.592, 1.491, 19.778], [5.614, 5.826, 23.814], [2.002, 9.323, 20.129], [7.289, 0.976, 17.987], [2.092, 4.089, 20.192], [7.366, 0.249, 21.99], [5.613, 3.013, 23.762], [9.115, 3.009, 23.77], [2.113, 9.638, 22.278], [2.11, 8.266, 23.751], [0.363, 8.226, 21.798], [7.364, 6.971, 23.387], [0.363, 0.252, 21.992], [9.113, 4.381, 22.295], [7.373, 2.972, 21.809], [5.61, 8.267, 23.757], [2.406, 8.364, 15.332], [3.864, 8.226, 21.798], [3.558, 3.831, 18.074], [2.099, 5.282, 18.473], [2.13, 6.767, 19.986], [7.852, 8.132, 15.123], [5.455, 10.458, 18.188], [3.628, 6.558, 17.95], [7.368, 8.221, 21.8], [3.863, 5.499, 22.002], [2.151, 1.528, 19.884], [3.867, 0.252, 21.994], [5.614, 4.387, 22.292], [2.116, 3.012, 23.762], [3.615, 9.04, 18.175], [0.419, 3.889, 18.231], [8.35, 0.146, 13.017], [0.362, 6.973, 23.384], [8.185, 5.652, 14.161], [3.87, 7.785, 19.712], [9.112, 0.566, 23.808], [9.111, 9.283, 20.087], [7.366, 5.498, 22.001], [2.111, 4.385, 22.291], [3.866, 2.974, 21.805], [10.29, 5.306, 15.144], [3.886, 0.426, 14.89], [6.859, 1.964, 11.883], [5.131, 9.608, 16.36], [9.037, 1.513, 19.828], [0.374, 9.165, 18.026], [5.697, 6.782, 19.652], [8.292, 2.182, 16.216], [8.156, 4.001, 12.753], [10.064, 3.161, 15.734], [1.869, 0.452, 16.253], [0.366, 9.436, 15.437], [1.964, 7.925, 13.09], [9.27, 0.208, 16.321], [1.481, 2.658, 16.453], [1.126, 5.87, 11.183], [5.511, 5.146, 17.982], [0.362, 1.252, 18.204]]}, "structure_after_r2SCAN": {"cell_angstrom": [10.5, 10.5, 29.0], "elements": "O O O O O Si Si O Si Si Si Si O O O O O O Si O O O Si O Si Si O Si Si O O O O O O Si O O O O Si O O O O Si Si Si O O O Si Si Si O O O O O O O Si O O O Si O O Si Si O O Hf Hf O Hf Hf O Hf O O O O O Hf O O O O Hf O O Hf Hf Hf Hf Hf O Hf O O Hf Hf O O O O O O O O Hf O O Hf O Hf O O O O O Hf O O Hf O O O O O Hf O O O O Hf O Hf O O O Hf O Ca Ca O O O O O Sm Sm O O Sm Ca O Sm O Ca O", "tags": "111000101010110100111100010011000101110011101011010100111101110001110000212121122211121111122121111122212111222222222221211111122122211121121222111111111111111111", "positions_angstrom": [[7.184, 0.635, 9.506], [1.099, 7.91, 9.601], [0.209, 9.321, 12.931], [3.056, 2.138, 5.305], [9.836, 2.84, 7.597], [6.588, 8.017, 8.554], [8.417, 6.863, 13.83], [6.633, 6.939, 7.35], [2.655, 8.234, 9.285], [5.746, 5.693, 6.862], [6.983, 0.895, 13.274], [9.728, 3.36, 6.043], [9.269, 9.925, 10.599], [3.308, 9.627, 12.949], [7.892, 8.933, 8.4], [2.363, 0.592, 10.996], [4.562, 0.267, 6.472], [6.863, 2.815, 7.537], [7.816, 6.628, 10.913], [10.253, 4.202, 12.754], [5.807, 0.147, 13.936], [6.661, 7.399, 10.039], [1.737, 2.535, 6.138], [1.404, 1.349, 7.214], [3.181, 6.99, 6.718], [0.333, 6.496, 9.875], [0.522, 5.616, 8.547], [4.098, 9.515, 7.339], [9.717, 10.31, 12.15], [0.189, 5.845, 18.096], [2.936, 9.624, 8.49], [5.341, 8.984, 8.228], [10.031, 4.957, 6.168], [10.477, 1.285, 12.058], [1.696, 6.51, 6.316], [1.22, 1.714, 11.094], [3.303, 8.507, 10.746], [2.959, 2.824, 14.765], [3.284, 7.019, 8.352], [5.412, 4.876, 8.223], [3.518, 10.028, 11.438], [0.544, 1.871, 9.648], [7.347, 2.245, 14.123], [1.871, 3.975, 6.907], [1.823, 3.167, 11.51], [6.883, 3.196, 5.943], [2.808, 4.435, 14.873], [1.201, 4.504, 12.193], [3.531, 8.483, 6.216], [2.119, 5.059, 13.435], [0.426, 2.668, 5.182], [7.345, 7.035, 16.505], [5.512, 3.273, 8.338], [0.095, 1.511, 8.17], [9.296, 6.779, 10.195], [10.015, 7.009, 14.152], [4.016, 5.429, 15.205], [1.664, 4.592, 16.08], [6.562, 4.777, 5.813], [4.898, 0.151, 10.833], [7.95, 7.394, 12.361], [8.479, 10.202, 9.192], [9.449, 0.382, 8.072], [4.343, 6.039, 6.137], [8.344, 2.953, 5.335], [6.029, 1.232, 10.45], [5.485, 2.621, 9.81], [7.451, 5.091, 11.022], [0.892, 5.282, 7.008], [4.426, 1.811, 6.096], [4.299, 2.592, 7.519], [5.72, 2.302, 5.248], [7.141, 1.043, 23.267], [0.146, 2.004, 19.655], [1.888, -0.1, 23.686], [0.169, 7.31, 19.535], [3.64, 1.05, 23.267], [8.719, 6.102, 19.656], [8.97, 9.921, 18.252], [1.885, 5.153, 23.694], [0.138, 2.303, 21.688], [8.888, 7.593, 23.636], [7.437, 3.218, 17.876], [7.522, 8.139, 17.771], [3.685, 2.061, 19.541], [5.393, -0.1, 23.69], [5.448, 8.694, 19.876], [5.85, 6.499, 16.652], [3.679, 0.579, 17.927], [7.052, 2.005, 19.561], [8.927, 3.437, 20.059], [0.136, 4.829, 21.88], [3.636, 6.303, 23.264], [1.896, -0.529, 18.282], [8.889, 8.961, 22.158], [3.923, 7.278, 16.246], [7.103, 7.288, 19.663], [5.398, 3.371, 19.944], [9.041, 4.595, 18.359], [8.322, 5.76, 16.824], [8.886, 5.151, 23.697], [0.138, 1.046, 23.267], [5.39, 8.964, 22.161], [5.374, 0.869, 19.727], [5.388, 5.156, 23.694], [1.789, 8.699, 20.004], [7.068, 0.419, 17.929], [1.874, 3.469, 20.062], [7.141, -0.422, 21.869], [5.388, 2.342, 23.641], [8.889, 2.338, 23.65], [1.887, 8.967, 22.158], [1.885, 7.594, 23.63], [0.137, 7.555, 21.677], [7.139, 6.3, 23.266], [0.137, -0.418, 21.872], [8.888, 3.71, 22.175], [7.148, 2.301, 21.688], [5.384, 7.596, 23.636], [2.39, 7.858, 15.128], [3.639, 7.555, 21.678], [3.304, 3.227, 17.919], [1.895, 4.718, 18.356], [1.93, 6.154, 19.877], [7.716, 7.704, 15.072], [5.267, 9.874, 18.14], [3.436, 5.989, 17.844], [7.143, 7.55, 21.68], [3.637, 4.828, 21.881], [1.953, 0.917, 19.77], [3.642, -0.419, 21.874], [5.388, 3.716, 22.172], [1.89, 2.341, 23.642], [3.45, 8.47, 18.076], [0.206, 3.324, 18.094], [8.37, 0.05, 13.034], [0.136, 6.302, 23.264], [8.031, 5.302, 13.997], [3.675, 7.168, 19.595], [8.887, -0.105, 23.688], [8.91, 8.666, 19.981], [7.14, 4.827, 21.88], [1.885, 3.714, 22.17], [3.64, 2.303, 21.685], [10.126, 4.923, 15.063], [3.861, -0.028, 14.893], [6.752, 1.695, 11.824], [5.013, 9.069, 16.288], [8.83, 0.916, 19.713], [0.183, 8.591, 17.907], [5.499, 6.157, 19.52], [8.085, 1.718, 16.103], [8.133, 3.681, 12.502], [9.892, 2.741, 15.532], [1.775, -0.11, 16.174], [0.199, 8.935, 15.325], [1.98, 7.706, 12.884], [9.076, -0.294, 16.245], [1.349, 2.149, 16.281], [1.144, 5.807, 11.151], [5.29, 4.553, 17.782], [0.171, 0.669, 18.098]]}, "notes_on_the_results": {"known_limit": "Where our DFT code holds a lanthanide's 4f shell in the core, it uses pslibrary's PAW files with an added f projector. That projector was set by agreement with VASP, so a repeat in VASP isn't wholly independent. "}, "run_times": ["melt and quench of 2 cells with the learned potential PET-MAD, 64 runs (162 atoms): 2,143 to 5,808 s each on 4 vCPUs (AMD EPYC, Intel Xeon).", "r²SCAN relaxation in our DFT code, 128 runs (162 atoms): 126 to 911 s each on 16 vCPUs (AMD EPYC, Intel Xeon).", "HSE06 single point in our DFT code, 4 runs (162 atoms): 661 to 1,191 s each on 16 vCPUs (AMD EPYC, Intel Xeon)."]}